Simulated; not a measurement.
{"formula": "K2UNp2S6", "space_group": "C2/m", "property": "Mössbauer parameters", "of": {"nucleus": "237Np"}, "method": {"name": "r²SCAN+rVV10", "program": "dft", "known_error": "In our tests its isomer shifts missed 6 measured ones by 6 mm/s on average, of a range of 92."}, "notes": ["The parameters are for atoms at rest. They are calculated with harder PAW data than usual. Velocities are for the γ ray of 59.54 keV. The coupling is eQVzz, for the ground level's tabulated quadrupole moment Q of +3886 mb (Stone, IAEA, INDC(NDS)-0833, 2021).", "The isomer shift is against NpAl₂, from the density at the nucleus by a straight line that is fitted to the measured shifts of 6 sites. So few sites, of which only one is in a metal, make the known error itself unsure. The one of Np(VI) was missed by 16 mm/s when it was left out of the fit. We haven't compared this nucleus's calculated couplings with measured ones.", "Spin–orbit coupling is left out, which can move the gradients at and beside U and Np. In our tests it moved some heavy elements' by next to nothing, and Bi's in Bi₂Se₃ by over half.", "The gradients are those of the magnetic state, whose order, uneven filling of the orbitals or slight distortion can give a site a gradient or an asymmetry that the structure's symmetry forbids.", "A range runs over a site's atoms, which the magnetic state makes differ.", "The remaining notes are on the crystal's structure and ground state.", "A partly filled 5f shell has several states in r²SCAN, and a calculation can end in one that is up to 0.1 eV per atom above the lowest, with another gap and another ranking of the magnetic orders.", "The ground state's moments on uranium and neptunium are the spins alone, without the orbital moments that spin–orbit coupling brings. The real moments on uranium and neptunium, and their order, may be quite different, or they may vanish.", "r²SCAN puts the filled 5f levels of uranium and neptunium too high and the empty ones too low, so the real gap may be much wider than r²SCAN's.", "r²SCAN+rVV10 can choose the wrong magnetic order, or give one to a crystal that really has none."], "caution": "The crystal's structure or ground state is in some doubt; see the notes after the results.", "structure": {"cell": {"a": 7.103, "b": 12.311, "c": 7.703, "beta": 107.95}, "sites": [["K", "4g", 0, 0.1687, 0], ["U", "2c", 0, 0, 0.5], ["Np", "4h", 0, 0.3337, 0.5], ["S", "4i", 0.2527, 0, 0.3004], ["S", "8j", 0.2287, 0.1647, 0.7004]], "relaxed_in": "r²SCAN+rVV10", "starting_structure": "a calculated one from the Alexandria database"}, "values": {"sites": {"Np": {"isomer_shift_mm_per_s": {"from": 20, "to": 23}, "quadrupole_coupling_mm_per_s": null}}}, "ground_state": {"method": "r²SCAN+rVV10", "program": "dft", "energy_above_hull_meV_per_atom": 41, "magnetic_order": "ferrimagnetic", "kind_of_order_is_decided_in_this_method": false}, "notes_on_the_results": {"notes": ["At Np the calculation gives a quadrupole coupling eQVzz of +32.73 to +34.96 mm/s, from Vzz = +16.7 to +17.9 and η = 0.25, with Vzz in 10²¹ V/m².", "No quadrupole coupling is given as a value, since the f shell may be partly filled, and this calculation can't be relied on for which of its orbitals are filled.", "No hyperfine field is given, since at Np it usually comes mostly from the 5f electrons' orbital moment, which needs spin–orbit coupling.", "The remaining notes are on the crystal's structure and ground state.", "The magnetic order is undecided, since most of the net moment is that of U spins, alone or in chains or layers, on which the other spins' couplings largely cancel, and no order was obtained that differs only in that these alternate."]}, "run_times": {"this_property": ["r²SCAN+rVV10 single point with electric field gradients (11 atoms, 160 k-points, spin-polarised, 800 eV cutoff): 24 min on 16 vCPUs (Intel Xeon)."]}}